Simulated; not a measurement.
{"formula": "TlPb2NpBr8", "space_group": "P2/m", "property": "orbital make-up of the electronic states", "method": {"name": "r²SCAN+U (U = 1 eV on Np), with Löwdin's projections of the states", "program": "dft", "known_error": "We haven't tested it with a U on an f shell, and without a U another choice of orbitals often changes a share by 10 to 60% of itself, and typically moves a centre by 0.1 eV, or by 0.3 for an early metal's d and 0.7 for a metal's p."}, "notes": ["The DFT code projects the states on free atoms' orbitals, made orthogonal by Löwdin's method, and our own script averages over energy, so counts and shares are approximate.", "A shell's centre is the mean energy of the middle 80% of its filled states, over all its element's atoms, and its marks are the means around their 10% and 90% points. Its count includes its share of the bonds, so a formally empty shell has one too.", "Energies are from the valence-band top, and states are counted down to −12 eV, or −17 for Tl 6s, Tl 6p, Pb 6s, Pb 6p, Np 6d and Br 4p. A shell may have gaps between its marks, so its centre is a mean and needn't be a level. Weight in a distant band can pull a mark far out, and the centre too.", "The U lowers the filled states of the shell that it acts on and raises the empty ones, so these figures depend on its size.", "In reality the 5f states of Np are much changed by spin–orbit coupling and by correlation, which are left out, so their figures are only a rough guide.", "The shares of the highest filled and the lowest empty state are means over any states that are degenerate with them. Those within 0.3 eV can differ, since a flatter band nearby can outweigh that state.", "The rest of the states lies in shells that aren't named, such as most elements' outer s, or in no orbital, as between the atoms. Most metals' empty p shells aren't projected on, so their neighbours' counts and shares take in part of that weight.", "The d shell of Np is wide enough to take in part of the neighbours' states, so its weight in the filled states can be too high.", "These states are calculated without spin–orbit coupling, which would split Br 4p, Pb 6p and Tl 6p.", "The remaining notes are on the crystal's structure and ground state.", "The ground state's moments on neptunium are the spins alone, without the orbital moments that spin–orbit coupling brings. The real moments on neptunium, and their order, may be quite different, or they may vanish.", "With spin–orbit coupling a gap in r²SCAN+U is usually too narrow, so it needn't be nearer the real one than the gap without.", "r²SCAN+U can choose the wrong magnetic order, or give one to a crystal that really has none."], "caution": "The crystal's structure or ground state is in some doubt; see the notes after the results.", "values": {"filled_shells": {"Tl 6s": {"electrons_per_atom": 2.0, "centre_eV": -3.78, "lower_mark_eV": -5.0, "upper_mark_eV": -0.8}, "Tl 6p": {"electrons_per_atom": 0.8, "centre_eV": null, "lower_mark_eV": null, "upper_mark_eV": -1.9}, "Pb 6s": {"electrons_per_atom": 2.0, "centre_eV": -7.26, "lower_mark_eV": -8.3, "upper_mark_eV": -1.7}, "Pb 6p": {"electrons_per_atom": 1.3, "centre_eV": null, "lower_mark_eV": null, "upper_mark_eV": -2.2}, "Np 6d": {"electrons_per_atom": 1.7, "centre_eV": null, "lower_mark_eV": null, "upper_mark_eV": -1.8}, "Np 5f": {"electrons_per_atom": 4.2, "centre_eV": -0.37, "lower_mark_eV": -1.8, "upper_mark_eV": -0.1}, "Br 4p": {"electrons_per_atom": 5.4, "centre_eV": -2.27, "lower_mark_eV": -3.5, "upper_mark_eV": -1.3}}, "shares_within_0.3_eV_of_the_valence_band_top_percent": {"Np 5f": 84, "Br 4p": 14, "Pb 6p": 1, "Pb 6s": 1, "the rest": 1}, "shares_within_0.3_eV_of_the_conduction_band_bottom_percent": {"Np 5f": 64, "Pb 6p": 24, "Br 4p": 3, "Np 6d": 3, "Tl 6p": 1, "the rest": 4}, "shares_of_the_highest_filled_state_percent": {"Np 5f": 75, "Br 4p": 21, "Pb 6s": 3, "the rest": 1}, "shares_of_the_lowest_empty_state_percent": {"Pb 6p": 64, "Np 5f": 17, "Tl 6p": 4, "Br 4p": 4, "Np 6d": 2, "the rest": 10}, "other_spins_edge_below_the_valence_band_top_eV": 0.55, "other_spins_edge_above_the_conduction_band_bottom_eV": 0.06, "top_and_bottom_have_opposite_spins": false}, "structure": {"cell": {"a": 6.961, "b": 9.212, "c": 7.178, "beta": 90.69}, "sites": [["Tl", "1a", 0, 0, 0], ["Pb", "2l", 0.5, 0.2461, 0.5], ["Np", "1b", 0, 0.5, 0], ["Br", "2m", 0.264, 0, 0.6287], ["Br", "2n", 0.2416, 0.5, 0.6666], ["Br", "4o", 0.2521, 0.2767, 0.1497]], "relaxed_in": "r²SCAN+U (U = 1 eV on Np)", "starting_structure": "a calculated one from the Alexandria database"}, "ground_state": {"method": "r²SCAN+U", "program": "dft", "energy_above_hull_meV_per_atom": 47, "magnetic_order": "ferromagnetic", "kind_of_order_is_decided_in_this_method": false}, "notes_on_the_results": {"notes": ["Part of Tl 6p lies far down, among the s bands, which pull its lower mark down to −14.5 eV, and can pull its centre too, which comes out at −4.55 eV, so neither is given as a value.", "Part of Pb 6p lies far down, among the s bands, which pull its lower mark down to −14.1 eV, and can pull its centre too, which comes out at −4.20 eV, so neither is given as a value.", "Part of Np 6d lies far down, among the s bands, which pull its lower mark down to −14.6 eV, and can pull its centre too, which comes out at −4.35 eV, so neither is given as a value.", "The remaining notes are on the crystal's structure and ground state.", "The magnetic order is undecided, since the lowest states are too close to rank with confidence.", "The electrons with a U may settle in several states, and this is the lowest that a search found in this cell."]}, "run_times": {"this_property": ["r²SCAN+U single point with density of states (12 atoms, 48 k-points, 384-point k-mesh for the density of states, spin-polarised): 88 s on 16 vCPUs (Intel Xeon)."]}}